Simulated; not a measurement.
{"formula": "Cu2PuS3", "space_group": "P2_1/m", "property": "electric field gradients and quadrupole couplings", "method": {"name": "r²SCAN+rVV10", "program": "dft", "known_error": "In our tests on 74 crystals, none a known magnet or with a U, 83 quadrupole couplings lay typically 10% from the measured ones, but small ones can be far off, and in four salts with nearly degenerate d orbitals Fe's Mössbauer splittings were mostly 1.6 to 3 times too large."}, "notes": ["The gradients are for atoms at rest. Vzz is the tensor's principal value of largest size. A coupling is the size of eQVzz/h, for the isotope's tabulated quadrupole moment Q (Stone, IAEA, INDC(NDS)-0833, 2021). A site's number counts its element's sites in the structure's order.", "Spin–orbit coupling is left out, which can move the gradients at and beside Pu. In our tests it moved some heavy elements' by next to nothing, and Bi's in Bi₂Se₃ by over half.", "The gradients are those of the magnetic state, whose order, uneven filling of the orbitals or slight distortion can give a site a gradient or an asymmetry that the structure's symmetry forbids. Where it makes a site's atoms differ, the largest is given. An NQR line leaves out the hyperfine field of that order, which would split it.", "The remaining notes are on the crystal's structure and ground state.", "A partly filled 5f shell has several states in r²SCAN, and a calculation can end in one that is up to 0.1 eV per atom above the lowest, with another gap and another ranking of the magnetic orders.", "r²SCAN puts the filled 5f levels of plutonium too high and the empty ones too low, which can close a gap, and then makes its magnetic order unreliable.", "r²SCAN+rVV10 can give a metal moments that are too large, or that the real one lacks, and can choose the wrong order."], "caution": "Some of these results are doubtful; see the notes after them.", "values": {"sites": {"Cu1": {"Vzz_1e21_V_per_m2": 1.6, "asymmetry": 0.32, "Vzz_axis": "along a", "isotope": "63Cu", "quadrupole_coupling_size_MHz": 8.53, "highest_NQR_line_MHz": 4.34}, "Cu2": {"Vzz_1e21_V_per_m2": 3.42, "asymmetry": 0.04, "Vzz_axis": "at 71° to its shortest bond (to S)", "isotope": "63Cu", "quadrupole_coupling_size_MHz": 18.2, "highest_NQR_line_MHz": 9.09}, "Pu": {"Vzz_1e21_V_per_m2": null}, "S1": {"Vzz_1e21_V_per_m2": -6.35, "asymmetry": 0.79, "isotope": "33S", "quadrupole_coupling_size_MHz": 10.7, "highest_NQR_line_MHz": 5.85}, "S2": {"Vzz_1e21_V_per_m2": -4.07, "asymmetry": 0.76, "isotope": "33S", "quadrupole_coupling_size_MHz": 6.83, "highest_NQR_line_MHz": 3.73}, "S3": {"Vzz_1e21_V_per_m2": 7.77, "asymmetry": 0.32, "isotope": "33S", "quadrupole_coupling_size_MHz": 13.0, "highest_NQR_line_MHz": 6.63}}}, "structure": {"cell": {"a": 6.401, "b": 3.857, "c": 9.376, "beta": 97.53}, "sites": [["Cu", "2e", 0.1037, 0.25, 0.0759], ["Cu", "2e", 0.7449, 0.25, 0.3344], ["Pu", "2e", 0.6646, 0.25, 0.6757], ["S", "2e", 0.0406, 0.25, 0.8294], ["S", "2e", 0.2562, 0.25, 0.5251], ["S", "2e", 0.4593, 0.25, 0.1602]], "relaxed_in": "r²SCAN+rVV10", "starting_structure": "a calculated one from the Alexandria database"}, "ground_state": {"method": "r²SCAN+rVV10", "program": "dft", "energy_above_hull_meV_per_atom": 110, "magnetic_order": "ferromagnetic", "kind_of_order_is_decided_in_this_method": false}, "notes_on_the_results": {"notes": ["In 10²¹ V/m², Vzz comes out as +16.9 (asymmetry 0.39) at Pu. That isn't given as a value, since the f shell may be partly filled, and this calculation can't be relied on for which of its orbitals are filled.", "By Löwdin's projections, Cu1's d orbitals hold 9.71 electrons, and dxy + dx²−y² − (dxz + dyz)/2 − dz² is −0.01, with z along the axis of Vzz; Cu2's d orbitals hold 9.74 electrons, and dxy + dx²−y² − (dxz + dyz)/2 − dz² is −0.05, with z along the axis of Vzz. These counts move charge from anions to cations, so they compare only between sites with like neighbours, and to about 0.03 electron. A positive imbalance makes Vzz more positive, but uneven p orbitals, which aren't counted, often outweigh it.", "At S1, S2 and S3, a coarser mesh of k-points may change the gradient by up to a quarter, or by 0.04 × 10²¹ V/m² where it is small.", "The remaining notes are on the crystal's structure and ground state.", "The ground state's moments on plutonium are the spins alone, without the orbital moments that spin–orbit coupling brings. The real moments on plutonium, and their order, may be quite different, or they may vanish.", "The magnetic order is undecided, since the lowest states are too close to rank with confidence."]}, "run_times": {"this_property": ["r²SCAN+rVV10 single point with electric field gradients, 2 runs (12 atoms, spin-polarised): 59 s (396 k-points) and 2.0 min (810 k-points) on 16 vCPUs (AMD EPYC).", "r²SCAN+rVV10 single point (12 atoms, 432 k-points, spin-polarised): 82 s on 16 vCPUs (AMD EPYC).", "Together these used 70 vCPU-minutes."]}}